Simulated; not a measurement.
{"formula": "La8RhPt5", "space_group": "I-4", "property": "plasma frequency and Fermi velocity", "method": {"name": "r²SCAN", "program": "The DFT code and BoltzTraP2 26.3.1", "known_error": "In our tests on 28 metals, its plasma frequencies missed the measured ones by 13% in the median and were mostly too high, most of all in the magnets Fe and FeSn, at 1.7 and 2.6 times the measured."}, "notes": ["BoltzTraP2 interpolated the bands from 1437 irreducible k-points. The sums over the Fermi surface are at 300 K, without spin–orbit coupling. The plasma frequency is Drude's, unscreened. All electrons are taken to have one mean free path λ, which isn't calculated. Correlations that make electrons heavier are left out."], "structure": {"cell": {"a": 9.096, "c": 9.193}, "sites": [["La", "8g", 0.055, 0.3011, 0.9343], ["La", "8g", 0.0582, 0.1914, 0.3177], ["Rh", "2a", 0, 0, 0], ["Pt", "2c", 0, 0.5, 0.25], ["Pt", "8g", 0.1216, 0.2492, 0.6254]], "relaxed_in": "r²SCAN", "starting_structure": "a calculated one from the Alexandria database"}, "values": {"plasma_frequency_eV": 1.98, "rms_fermi_velocity_1e5_m_per_s": 1.9, "resistivity_times_mean_free_path_1e-16_ohm_m2": 27.1, "lowest_plasma_frequency_eV": 1.94, "highest_plasma_frequency_eV": 2.0, "resistivity_times_mean_free_path_along_best_axis_1e-16_ohm_m2": 26.7, "resistivity_times_mean_free_path_along_worst_axis_1e-16_ohm_m2": 28.0}, "ground_state": {"method": "r²SCAN", "program": "dft", "energy_above_hull_meV_per_atom": 5, "magnetic_order": "none"}, "notes_on_the_results": {"notes": ["The plasma frequency is 2.00 eV in the ab plane and 1.94 along c, with a root mean square of 1.98. On their own k-mesh, these sums have 1.13 states per eV and atom at the Fermi level.", "The resistivity times λ is 26.7 × 10⁻¹⁶ Ω m² in the ab plane and 28.0 along c, with a harmonic mean of 27.1."]}, "run_times": {"this_property": ["r²SCAN single point with band energies, 10 runs (14 atoms, 108 k-points): from 20 s (bands at 32 k-points) to 2.5 min (bands at 719 k-points) on 16 vCPUs (AMD EPYC), summing to 15 min.", "BoltzTraP2, band interpolation and Boltzmann transport, 5 runs (14 atoms): from 5 s (8 bands, 75 irreducible k-points) to 19 s (9 bands, 1,437 irreducible k-points) on 4 vCPUs (AMD EPYC), summing to 44 s.", "Together these used 4.1 vCPU-hours."]}}